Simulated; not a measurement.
{"series": "Permittivity and gap: Ruddlesden–Popper Ca₄Zr₃O₁₀, as a (001) film under biaxial strain", "what_changes": "the strain", "about": "These values are gathered from the members' own records, and the series may have further members that aren't given here. A pair of members is compared in the methods that have both. The methods disagree on it if two put it in opposite orders, each by more than any stated margin, and it's otherwise too close to tell if one is within that margin. Signs are counted likewise. A percentage is null where the mean size is within the margin. Agreement between methods doesn't show that they're right.", "quantities": [{"quantity": "1000 over the static permittivity normal to the film"}, {"quantity": "1000 over the mean static permittivity"}, {"quantity": "the permittivity between fields of ±1 MV/cm normal to the film", "methods_and_checks": ["DFT in VASP at 0 K, in small ordered cells, from structures that the learned potential PET-MAD proposed. Each functional has its own relaxations. For such cells it has no check against measurements."], "agreement": {"margin": 1.0, "all methods": {"on_each_pair's_order": {"agree": 3, "disagree": 0}}, "PBEsol against r²SCAN+rVV10": {"on_each_pair's_order": {"agree": 3, "disagree": 0}, "mean_difference": 2.97, "mean_absolute_difference_as_percent_of_the_mean_size": 11.0}, "LDA against r²SCAN+rVV10": {"on_each_pair's_order": {"agree": 3, "disagree": 0}, "mean_difference": 3.6, "mean_absolute_difference_as_percent_of_the_mean_size": 13.3}}}, {"quantity": "the gap, in eV", "methods_and_checks": ["DFT in VASP at 0 K, in small ordered cells, from structures that the learned potential PET-MAD proposed. Each functional has its own relaxations, but for the hybrids and any G₀W₀, which are on the r²SCAN+rVV10 structures. Of the checks against measurements that bear on such cells, HSE06 passed 1 and missed none, as the members' records say."], "agreement": {"margin": 0.02, "all methods": {"on_each_pair's_order": {"agree": 3, "disagree": 0}}, "PBEsol against r²SCAN+rVV10": {"on_each_pair's_order": {"agree": 3, "disagree": 0}, "mean_difference": -0.55, "mean_absolute_difference_as_percent_of_the_mean_size": 12.1}, "LDA against r²SCAN+rVV10": {"on_each_pair's_order": {"agree": 3, "disagree": 0}, "mean_difference": -0.54, "mean_absolute_difference_as_percent_of_the_mean_size": 11.8}, "HSE06 against r²SCAN+rVV10": {"on_each_pair's_order": {"agree": 3, "disagree": 0}, "mean_difference": 1.11, "mean_absolute_difference_as_percent_of_the_mean_size": 24.3}, "dielectric-dependent hybrid against r²SCAN+rVV10": {"on_each_pair's_order": {"agree": 3, "disagree": 0}, "mean_difference": 1.62, "mean_absolute_difference_as_percent_of_the_mean_size": 35.5}}}]}